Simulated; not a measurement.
{"formula": "BaGa2O4", "space_group": "Ama2", "property": "band gap", "method": {"name": "HSE06, without phonons or spin–orbit coupling, but for the values that name the coupling", "program": "dft"}, "structure": {"cell": {"a": 8.887, "b": 9.323, "c": 5.334}, "sites": [["Ba", "4b", 0.25, 0.0035, 0], ["Ga", "8c", 0.053, 0.3276, 0.0229], ["O", "4a", 0, 0, 0.6642], ["O", "4b", 0.25, 0.3007, 0.1188], ["O", "8c", 0.0398, 0.3248, 0.6795]], "relaxed_in": "r²SCAN", "starting_structure": "a calculated one from the Open Quantum Materials Database"}, "values": {"band_gap_eV": 4.81, "gap_type": "direct", "valence_top_at": "Γ", "conduction_bottom_at": "Γ", "least_direct_gap_eV": 4.81, "band_gap_with_spin_orbit_eV": 4.8}, "ground_state": {"method": "r²SCAN", "program": "dft", "energy_above_hull_meV_per_atom": 11, "band_gap_eV": 3.72, "magnetic_order": "none"}, "notes_on_the_results": {"notes": ["The gap with spin–orbit coupling is HSE06's, less the 0.01 eV that the coupling takes from the gap in r²SCAN on this structure.", "The remaining notes are on the crystal's structure and ground state.", "The crystal lies 11 meV per atom above another structure of this formula, one built by analogy with a form of BaFe₂O₄, in space group Cmc2_1."], "on_the_method": {"known_error": "In our tests on crystals other than halides to which it gave 4 to 6 eV, HSE06 missed 14 measured band gaps by 0.4 eV on average, nearly always too narrow, and 28 edges of absorption by as much, either way."}}, "run_times": {"this_property": ["HSE06 single point with band energies (14 atoms, 32 k-points, bands at 1 k-point): 19 s on 16 vCPUs (AMD EPYC).", "r²SCAN+SOC single point with band energies (14 atoms, 48 k-points, with a search for the band edges over many further k-points): 43 s on 16 vCPUs (AMD EPYC).", "Together these used 17 vCPU-minutes.", "Of these, the runs added for a study of the band edges with spin–orbit coupling (methods run: r²SCAN+SOC) used 11 vCPU-minutes.", "A calculation may also rest on runs that weren't added for it."]}}